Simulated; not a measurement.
{"formula": "SrSc2O4", "space_group": "Cmcm", "property": "phonon spectrum", "method": {"name": "harmonic phonons by finite displacements in r²SCAN", "program": "The DFT code for the forces and phonopy 4.13 for the interpolation, with our own scripts for the force constants and sums", "known_error": "In our tests of r²SCAN on insulators without moments, the highest optical frequency at Γ, without any longitudinal shift, was typically 1.3% from the measured one (91 crystals) and the entropy at 298 K 1.2% (62), with nine in ten within about 6 and 4%, but one soft polar mode was 30% too low."}, "notes": ["The force constants are from frozen waves at 12 distinct wavevectors, on a superlattice that is at least 14 Å across.", "The LO–TO splitting is from Born charges and ε∞ found by perturbation theory with r²SCAN.", "The optical frequencies at Γ are without the shift of the longitudinal modes.", "The sums over the modes are given whether or not the crystal survives to each temperature, and leave out anharmonicity and thermal expansion.", "An instability between the calculated wavevectors could be missed, as could a weak one to a uniform strain.", "The Debye temperature is that of a Debye spectrum with the same mean frequency, and can lie far from the usual one, which rests on the sound waves.", "The dispersion's lines are in the reciprocal axes of the conventional cell, and run from Γ up to the wave that doubles the primitive cell. A point with * is interpolated, which is least sure for the lowest branches, and can make a real mode imaginary. At ζ = 0 the longitudinal modes have their shift for that direction.", "Wavevectors q are in the reciprocal axes of the conventional cell. After ≡ comes the shortest equivalent one.", "The remaining notes are on the crystal's structure and ground state.", "The gap in r²SCAN is typically 20 to 30% too narrow, by our tests."], "caution": "The crystal's structure or ground state is in some doubt; see the notes after the results.", "values": {"has_imaginary_modes": false, "highest_frequency_cm-1": 703, "optical_frequencies_at_gamma_cm-1": [97, 111, 113, 137, 138, 153, 154, 159, 197, 199, 231, 236, 238, 249, 301, 308, 309, 314, 318, 324, 333, 348, 358, 374, 377, 388, 417, 420, 420, 423, 441, 448, 454, 461, 532, 553, 600, 612, 666], "highest_longitudinal_frequency_at_gamma_cm-1": 703, "frequencies_at_zone_boundary_cm-1": {"q = (0, 0, 1/2)": [59, 59, 71, 71, 113, 113, 129, 129, 154, 154, 165, 165, 216, 216, 236, 236, 296, 296, 312, 312, 314, 314, 320, 320, 355, 355, 375, 375, 422, 422, 423, 423, 432, 432, 467, 467, 541, 541, 591, 591, 688, 688], "q = (1, 0, 0) ≡ (0, 1, 0)": [95, 97, 102, 110, 110, 115, 117, 120, 158, 158, 161, 168, 222, 238, 257, 263, 264, 274, 286, 299, 305, 308, 314, 337, 355, 361, 363, 375, 399, 408, 422, 424, 435, 441, 467, 483, 546, 563, 589, 628, 634, 641], "q = (1, 0, 1/2) ≡ (0, 1, 1/2)": [96, 96, 96, 96, 113, 113, 122, 122, 160, 160, 161, 161, 250, 250, 260, 260, 269, 269, 281, 281, 310, 310, 310, 310, 358, 358, 368, 368, 402, 402, 423, 423, 452, 452, 481, 481, 551, 551, 585, 585, 655, 655], "q = (1/2, 1/2, 1/2)": [115, 115, 127, 127, 192, 192, 198, 198, 225, 225, 252, 252, 273, 273, 291, 291, 306, 306, 332, 332, 353, 353, 363, 363, 373, 373, 396, 396, 399, 399, 422, 422, 431, 431, 463, 463, 478, 478, 554, 554, 596, 596], "q = (1/2, 1/2, 0)": [116, 117, 125, 125, 194, 194, 197, 200, 220, 235, 246, 252, 266, 279, 283, 293, 295, 315, 324, 349, 351, 356, 368, 369, 371, 374, 377, 385, 398, 417, 417, 418, 423, 452, 453, 465, 471, 481, 550, 573, 574, 605]}, "dispersion_cm-1": {"(ζ, 0, 0)": {"ζ = 0": [0, 0, 0, 97, 111, 113, 138, 142, 153, 154, 159, 197, 199, 231, 237, 249, 301, 308, 309, 311, 318, 324, 333, 348, 348, 358, 374, 388, 417, 420, 420, 423, 441, 448, 454, 461, 532, 553, 600, 612, 639, 666], "ζ = 1/2*": [112, 120, 122, 132, 192, 193, 203, 208, 214, 223, 249, 256, 262, 275, 287, 287, 298, 327, 330, 332, 351, 364, 366, 371, 373, 375, 387, 391, 398, 398, 415, 418, 429, 448, 458, 464, 466, 480, 549, 572, 575, 606], "ζ = 1": [95, 97, 102, 110, 110, 115, 117, 120, 158, 158, 161, 168, 222, 238, 257, 263, 264, 274, 286, 299, 305, 308, 314, 337, 355, 361, 363, 375, 399, 408, 422, 424, 435, 441, 467, 483, 546, 563, 589, 628, 634, 641]}, "(0, ζ, 0)": {"ζ = 0": [0, 0, 0, 97, 111, 113, 137, 138, 153, 154, 159, 197, 208, 233, 236, 237, 249, 301, 309, 312, 314, 318, 333, 348, 358, 374, 377, 388, 412, 420, 420, 423, 441, 448, 454, 461, 532, 545, 600, 608, 645, 666], "ζ = 1/2*": [61, 72, 98, 103, 113, 114, 122, 128, 147, 155, 158, 194, 195, 235, 241, 243, 251, 292, 308, 315, 316, 321, 334, 340, 357, 363, 367, 383, 392, 415, 422, 422, 426, 453, 465, 466, 532, 571, 593, 612, 639, 655], "ζ = 1": [95, 97, 102, 110, 110, 115, 117, 120, 158, 158, 161, 168, 222, 238, 257, 263, 264, 274, 286, 299, 305, 308, 314, 337, 355, 361, 363, 375, 399, 408, 422, 424, 435, 441, 467, 483, 546, 563, 589, 628, 634, 641]}, "(0, 0, ζ)": {"ζ = 0": [0, 0, 0, 97, 111, 119, 137, 138, 153, 154, 159, 199, 212, 231, 236, 237, 249, 305, 308, 309, 314, 318, 324, 333, 348, 358, 374, 377, 417, 420, 420, 423, 441, 448, 452, 461, 532, 553, 576, 612, 666, 703], "ζ = 1/4*": [30, 37, 59, 83, 101, 120, 135, 150, 151, 153, 154, 183, 213, 221, 236, 237, 272, 305, 310, 310, 314, 315, 322, 328, 351, 358, 374, 376, 417, 421, 423, 424, 434, 440, 463, 463, 534, 550, 580, 604, 674, 699], "ζ = 1/2": [59, 59, 71, 71, 113, 113, 129, 129, 154, 154, 165, 165, 216, 216, 236, 236, 296, 296, 312, 312, 314, 314, 320, 320, 355, 355, 375, 375, 422, 422, 423, 423, 432, 432, 467, 467, 541, 541, 591, 591, 688, 688]}}, "density_of_states": {"bin_width_cm-1": 40, "percent_of_modes": [0, 1, 6, 7, 8, 6, 8, 11, 11, 11, 10, 8, 2, 3, 4, 3, 2, 0]}, "mean_frequency_cm-1": 331, "mean_frequency_by_element_cm-1": {"Sr": 158, "Sc": 280, "O": 400}, "debye_temperature_of_the_mean_frequency_K": 636, "widest_gap_cm-1": 0, "zero_point_energy_meV_per_atom": 61.6, "vibrational_free_energy_meV_per_atom": {"50 K": 62, "100 K": 60, "200 K": 53, "298 K": 37, "600 K": -48, "1000 K": -218}, "vibrational_entropy_J_per_K_mol_atoms": {"50 K": 0.7, "100 K": 3.7, "200 K": 11.7, "298 K": 18.9, "600 K": 34.2, "1000 K": 46.5}, "isochoric_heat_capacity_J_per_K_mol_atoms": {"50 K": 2.0, "100 K": 7.3, "200 K": 15.9, "298 K": 19.9, "600 K": 23.5, "1000 K": 24.4}, "isochoric_specific_heat_at_298_K_J_per_g_K": 0.576, "mean_on_site_force_constant_N_per_m": {"Sr": 156, "Sc": 246, "O": 164}, "rms_displacement_along_one_axis_at_298_K_Å": {"Sr": 0.072, "Sc": 0.065, "O": 0.073}, "rms_displacement_along_one_axis_at_0_K_Å": {"Sr": 0.038, "Sc": 0.04, "O": 0.055}, "rms_displacement_by_axis_at_298_K_Å": {"Sr": {"a": 0.062, "b": 0.074, "c": 0.078}, "Sc": {"a": 0.069, "b": 0.063, "c": 0.064}, "O": {"a": 0.073, "b": 0.074, "c": 0.073}}}, "structure": {"cell": {"a": 3.179, "b": 10.447, "c": 10.6}, "sites": [["Sr", "4c", 0, 0.1115, 0.25], ["Sc", "8f", 0, 0.3649, 0.0706], ["O", "4a", 0, 0, 0], ["O", "4c", 0, 0.4355, 0.25], ["O", "8f", 0, 0.2629, 0.6045]], "relaxed_in": "r²SCAN", "starting_structure": "a calculated one from the Materials Project"}, "ground_state": {"method": "r²SCAN", "program": "dft", "energy_above_hull_meV_per_atom": 32, "magnetic_order": "none"}, "notes_on_the_results": {"notes": ["The zone's boundary is listed only where a wave doubles the cell. The softest mode there has 43% of its kinetic energy on Sc, 34% on Sr and 22% on O, and moves the atoms mostly along a. Sc moves furthest.", "The spectrum has no gap wider than 6 cm⁻¹.", "The remaining notes are on the crystal's structure and ground state.", "The crystal lies 32 meV per atom above another structure of this formula, one from the Materials Project in space group Pnma."]}, "run_times": {"this_property": ["r²SCAN single point, 17 runs (14 atoms, 96 k-points): 18 to 30 s each on 4 vCPUs (AMD EPYC), summing to 7.6 min.", "r²SCAN single point, 99 runs: from 10 s (28 atoms, 48 k-points) to 85 s (84 atoms, 16 k-points) on 16 vCPUs (AMD EPYC), summing to 54 min.", "r²SCAN DFPT permittivity and Born charges with their ground state (14 atoms, 80 k-points, further k-points of its own for the field's response): 25 s on 4 vCPUs (Intel Xeon Platinum 8488C).", "phonopy, phonon spectrum and thermal properties from given force constants (14 atoms): 4 s on 4 vCPUs (AMD EPYC).", "phonopy, phonon density of states from given force constants (14 atoms): 2 s on 4 vCPUs (AMD EPYC).", "phonopy, phonon dispersion from given force constants (14 atoms): 1 s on 4 vCPUs (AMD EPYC).", "Together these used 15 vCPU-hours."]}}